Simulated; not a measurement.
{"formula": "PrH2", "space_group": "Fm-3m", "property": "relaxed structure and ground state", "method": {"name": "r²SCAN0", "program": "our DFT code", "in_general": "The crystal is relaxed with density functional theory in our DFT code, a plane-wave PAW code, using r²SCAN0, a hybrid of r²SCAN with a quarter of exact exchange, with spin. DFT starts from a learned potential's guess (PET-MAD or PET-OMat) where that lies near the starting structure, and from the starting structure too where the guess goes far. A few collinear magnetic orders are tried wherever a moment survives, and the relaxation keeps the starting symmetry unless such an order lowers it. All this is at 0 K, for perfectly ordered crystals, without zero-point energy, spin–orbit coupling, a Hubbard U or long-range dispersion forces. Here r²SCAN relaxes each crystal first and searches its magnetic orders. r²SCAN0 then relaxes it again on a coarser k-mesh, and its energy is corrected to the usual mesh by the change that r²SCAN shows between the two. In HSE06, where we tested it, that leaves an error of about 2 meV per atom in an insulator, and up to 20 in a metal. Where both functionals give a crystal no moments and a gap of over 0.15 eV, and r²SCAN shows that the coarser mesh displaces its structure, that is corrected in the same way.", "caveats": ["Holding 4f in the core can leave false steps in formation energy against La and Lu, which keep it in the valence. We haven't measured them in r²SCAN0. A frozen 4f shell overstates the lanthanides' contraction. In our r²SCAN tests against measured cells, insulators' volumes were typically 2% too large with Pr or Nd and 1 to 2% too small with Dy to Tm, against 0.5% too large with Y, La or Lu.", "Our PAW files hold the 4f electrons of Pr in the core, as those of a trivalent ion, so its 4f moments and levels are left out unless a method treats that shell by name."]}, "notes": ["Pr is calculated as trivalent, with its 4f electrons held in the core, so their moment and levels are left out. Its PAW file is pslibrary's, regenerated by Quantum ESPRESSO 7.5's atomic code with an added f projector that was set by agreement with VASP.", "Holding 4f in the core can leave false steps in formation energy against La and Lu, which keep it in the valence. We haven't measured them in r²SCAN0. A frozen 4f shell overstates the lanthanides' contraction. In our r²SCAN tests against measured cells, insulators' volumes were typically 2% too large with Pr or Nd and 1 to 2% too small with Dy to Tm, against 0.5% too large with Y, La or Lu.", "r²SCAN0 began from r²SCAN's result, and ran on a coarser k-mesh. Its energy is corrected to the usual mesh by the change that r²SCAN shows between the two, which in a metal leaves it uncertain by 5 to 20 meV per atom."], "structure": {"cell": {"a": 5.552}, "sites": [["Pr", "4a", 0, 0, 0], ["H", "8c", 0.25, 0.25, 0.25]], "relaxed_in": "r²SCAN0", "starting_structure": "a measured one, of the deuterated compound, from the Crystallography Open Database", "before_relaxation": {"space_group": "Fm-3m", "cell": {"a": 5.491}, "sites": [["Pr", "4a", 0, 0, 0], ["H", "8c", 0.25, 0.25, 0.25]]}}, "values": {"volume_Å3_per_atom": 14.26, "density_g_per_cm3": 5.55, "formation_energy_eV_per_atom": -0.797, "band_gap_eV": 0.0, "magnetic_order_without_4f_moments": "none"}, "measured": ["Measured at an unlisted temperature: a = 5.491 Å (Arons and Cable, Solid State Communications 55, 835, 1985; COD 1537670). That crystal had deuterium in place of hydrogen. The relaxed volume is 3.4% larger."], "notes_on_the_results": {"notes": ["Relaxed PrH₂: space group Fm-3m, 3 atoms in the primitive cell, 14.26 Å³ per atom, 5.55 g/cm³", "Neighbours: Pr has 8 H at 2.40 Å and 12 Pr at 3.93 Å [PrH₈ cube]. H has 4 Pr at 2.40 Å.", "Formation energy: −0.797 eV per atom, from double hcp Pr (space group P6_3/mmc) and H₂ molecules.", "Magnetism: no moments. Pr's 4f moment is left out, since its 4f electrons are held in the core. No lower state with moments came from a search in r²SCAN.", "r²SCAN had relaxed the crystal to 14.32 Å³ per atom.", "Band gap (r²SCAN0): none, so it is a metal."]}, "run_times": {"this_calculation": ["Our DFT code, r²SCAN single point, 6 runs (3 atoms): from 4 s (9×9×9 k-mesh, light settings) to 8 s (17×17×17 k-mesh) on 4 vCPUs, summing to 36 s.", "Our DFT code, r²SCAN relaxation, 2 runs (3 atoms): 6 s (1,024 k-points, 5 steps) and 17 s (17×17×17 k-mesh, 4 steps) on 4 vCPUs (Intel Xeon).", "Our DFT code, r²SCAN0 relaxation (3 atoms, 8×8×8 k-mesh, 4 steps): 38 s on 16 vCPUs (Intel Xeon).", "Together these used 14 vCPU-minutes."]}}